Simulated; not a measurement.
{"formula": "HfIr3", "space_group": "Pm-3m", "property": "orbital make-up of the electronic states", "method": {"name": "r²SCAN, with Löwdin's projections of the states", "program": "our DFT code", "known_error": "In our tests on 61 crystals, our DFT code and VASP agreed within 0.05 eV on a centre and 1 point on a share nine times in ten, but another choice of orbitals often changes a share by 10 to 60% of itself, and typically moves a centre by 0.1 eV, or by 0.3 for an early metal's d and 0.7 for a metal's p."}, "notes": ["Our DFT code projects the states on free atoms' orbitals, made orthogonal by Löwdin's method, and our own script averages over energy, so counts and shares are approximate.", "A shell's centre is the mean energy of the middle 80% of its filled states, over all its element's atoms, and its marks are the means around their 10% and 90% points. Its count includes its share of the bonds, so a formally empty shell has one too.", "Energies are from the Fermi level, and states are counted down to −12 eV, or −17 for Hf 5d. A shell may have gaps between its marks, so its centre is a mean and needn't be a level. Weight in a distant band can pull a mark far out, and the centre too.", "Densities of states are of both spins, and are converged to about 5%, except beside narrow peaks and in dips. Those at the Fermi level are averaged over about 0.1 eV, so beside a steep edge they take in its tail.", "The rest of the states lies in shells that aren't named, such as most elements' outer s, or in no orbital, as between the atoms. Most metals' empty p shells aren't projected on, so their neighbours' counts and shares take in part of that weight.", "These states are calculated without spin–orbit coupling, which would split Hf 5d and Ir 5d."], "structure": {"cell": {"a": 3.942}, "sites": [["Hf", "1a", 0, 0, 0], ["Ir", "3c", 0, 0.5, 0.5]], "relaxed_in": "r²SCAN", "starting_structure": "a measured one from the Crystallography Open Database"}, "values": {"filled_shells": {"Hf 5d": {"electrons_per_atom": 3.1, "centre_eV": -3.28, "lower_mark_eV": -6.0, "upper_mark_eV": -0.6}, "Ir 5d": {"electrons_per_atom": 7.9, "centre_eV": -3.03, "lower_mark_eV": -5.5, "upper_mark_eV": -0.8}}, "states_at_the_fermi_level_per_eV_per_atom": 0.66, "mean_states_per_eV_per_atom_in_ranges_from_the_fermi_level": {"−1.5 to 0 eV": 1.12, "−0.3 to 0 eV": 0.88, "0 to 0.3 eV": 0.53, "0 to 1.5 eV": 0.42}, "shares_at_the_fermi_level_percent": {"Ir 5d": 76, "Hf 5d": 10, "the rest": 14}, "states_at_the_fermi_level_per_eV_per_atom_of_its_element": {"Hf 5d": 0.27, "Ir 5d": 0.66}}, "ground_state": {"method": "r²SCAN", "program": "our DFT code", "energy_above_hull_meV_per_atom": 0, "magnetic_order": "none"}, "notes_on_the_results": {"notes": ["Within 1.5 eV of the Fermi level the density of states, per eV and atom and averaged over about 0.1 eV, is highest (1.61) at −1.10 eV. Within 1.5 eV of the Fermi level it is lowest (0.30) at +0.65 eV."]}, "run_times": {"this_property": ["Our DFT code, r²SCAN single point with density of states (4 atoms, 9×9×9 k-mesh, 17×17×17 k-mesh for the density of states): 5 s on 4 vCPUs (AMD EPYC)."]}}